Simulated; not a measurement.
{"formula": "K2MnAuS4", "space_group": "Fddd", "property": "relaxed structure and formation energy", "method": {"name": "r²SCAN+rVV10", "program": "dft"}, "notes": ["The values with spin–orbit coupling rest on a further run, with no atom moved and the spins started along c. All the others leave it out.", "The hull is built from a list of measured and predicted phases of these elements, in the same method. Most of those were relaxed by a learned potential and then loosely by DFT, which in a few left the potential's cell as it was.", "In our tests the cohesive energies of 22 transition metals missed by 0.4 eV per atom on average, and a compound carries its elements' errors in proportion.", "Our list of phases has no other structure of this formula, so none was compared.", "r²SCAN+rVV10 can give a metal moments that are too large, or that the real one lacks, and can choose the wrong order."], "caution": "Some of these results are doubtful; see the notes after them.", "values": {"formation_energy_eV_per_atom": -0.77, "energy_above_hull_meV_per_atom": 166, "cohesive_energy_eV_per_atom": 3.45, "band_gap_eV": 0.0, "states_at_fermi_level_per_eV_per_atom": 0.1, "unenhanced_sommerfeld_coefficient_mJ_per_K2_per_mol_of_atoms": 0.24, "density_g_per_cm3": 3.84, "volume_Å3_per_atom": 24.78, "magnetic_order": "ferromagnetic", "kind_of_order_is_decided_in_this_method": false, "net_moment_μB_per_formula_unit": 2.01, "formation_energy_with_spin_orbit_eV_per_atom": -0.773, "band_gap_with_spin_orbit_eV": 0.0, "states_at_fermi_level_with_spin_orbit_per_eV_per_atom": 0.1, "dimensions_of_bonding": 3, "is_polar": false, "nearest_neighbours_Å": {"Mn–S": 2.16, "Au–S": 2.45, "K–S": 3.24}, "neighbours": {"K": "8 S at 3.24 to 3.63 Å", "Au": "4 S at 2.45 Å and 2 Mn at 2.86 Å [AuS₄ tetrahedron, angles 94 to 118°]", "Mn": "4 S at 2.16 Å and 2 Au at 2.86 Å [MnS₄ tetrahedron]", "S": "1 Mn at 2.16 Å, 1 Au at 2.45 Å (Mn–S–Au 76°) and 4 K at 3.24 to 3.63 Å"}, "shortest_distances_of_other_pairs_Å": {"K–Au": 3.78, "K–Mn": 3.78}, "lowest_mixture_of_other_formulas": [{"formula": "KAuS2", "space_group": "P4/mbm", "share_of_atoms": 0.5, "formation_energy_eV_per_atom": -0.692, "structure_is_by_analogy": true}, {"formula": "K2Mn3S4", "space_group": "P2/c", "share_of_atoms": 0.375, "formation_energy_eV_per_atom": -1.298, "structure_is_from": "the Materials Project"}, {"formula": "K2S5", "space_group": "P2_12_12_1", "share_of_atoms": 0.073, "formation_energy_eV_per_atom": -0.723, "structure_is_from": "the Materials Project"}, {"formula": "K2S3", "space_group": "Cmc2_1", "share_of_atoms": 0.052, "formation_energy_eV_per_atom": -0.972, "structure_is_from": "the Materials Project"}], "energy_above_that_mixture_meV_per_atom": 166}, "structure": {"origin_choice": 2, "cell": {"a": 5.714, "b": 12.601, "c": 22.022}, "sites": [["K", "16g", 0.125, 0.125, 0.3052], ["Au", "8a", 0.125, 0.125, 0.125], ["Mn", "8b", 0.125, 0.125, 0.625], ["S", "32h", 0.0843, 0.2746, 0.8171]], "relaxed_in": "r²SCAN+rVV10", "before_relaxation": {"source": "a guess, made by putting other elements into a known structure and scaling its cell", "space_group": "Fddd", "origin_choice": 2, "cell": {"a": 5.439, "b": 13.237, "c": 23.285}, "sites": [["K", "16g", 0.125, 0.125, 0.303], ["Au", "8a", 0.125, 0.125, 0.125], ["Mn", "8b", 0.125, 0.125, 0.625], ["S", "32h", 0.1034, 0.2831, 0.8232]]}}, "notes_on_the_results": {"notes": ["DFT reaches this structure both by itself and after a learned potential has taken the relaxation's first steps. No distortion of lower symmetry was looked for, except any that an order of spins or orbitals brings, so the crystal may be unstable against one.", "The states at the Fermi level are averaged over about 0.1 eV. Its bands overlap so little that this average may be what gives it most of them, so they and the Sommerfeld coefficient are only rough.", "Through its 4 S, Au shares edges with 2 Mn. Through its 4 S, Mn shares edges with 2 Au. That count leaves out K.", "The formation energy is relative to bcc K, antiferromagnetic δ-Mn (lower in r²SCAN+rVV10 than its usual form), fcc Au and orthorhombic S₈.", "The magnetic order is undecided, since the lowest states are too close to rank with confidence.", "The gap depends on the order: in r²SCAN+rVV10 and on the same k-points, another state, with opposed spins and no net moment, has a gap of 0.23 eV.", "Any gap is under 0.05 eV, as the valence and conduction bands touch or nearly do.", "With spin–orbit coupling it has no gap, as the valence and conduction bands, of both spins together, overlap by at least 0.02 eV. Without it there is none, as they overlap by at least 0.02 eV. The two overlaps come from different k-points, so a change in them needn't all be the coupling's.", "Its bands, in r²SCAN+rVV10, touch or overlap only slightly, and that functional can close a real gap."], "on_the_method": {"known_error": "On compounds with a large volume per atom in our tests, it missed measured formation enthalpies by 0.06 eV per atom and volumes by 1.7% on average. Its competing phases and elements may have used any of our builds. Put on one zero, their energies agreed within 0.13 meV per atom in nine of ten, but about one magnetic run in fifty ended in another state."}}, "run_times": {"relaxation_and_ground_state": ["The learned potential PET-OMat, first guess at the structure, which DFT may not use (16 atoms): 7 s on 4 vCPUs (AMD EPYC).", "r²SCAN+rVV10 single point, 3 runs (16 atoms): from 19 s to 22 s (both of those: 20 k-points, spin-polarised) on 4 vCPUs (Intel Xeon), summing to 60 s.", "r²SCAN+rVV10 single point, 18 runs (spin-polarised): from 12 s (16 atoms, 96 k-points, light settings) to 6.7 min (64 atoms, 36 k-points, light settings) on 16 vCPUs (Intel Xeon), summing to 27 min.", "r²SCAN+rVV10 relaxation, 4 runs (16 atoms, spin-polarised): from 15 s (48 k-points, 2 steps) to 25 s (48 k-points, 6 steps) on 16 vCPUs (Intel Xeon), summing to 82 s.", "r²SCAN+rVV10 single point with band energies, 3 runs (16 atoms, 320 k-points, spin-polarised): from 32 s (bands at 23 k-points) to 67 s (bands at 29 k-points) on 16 vCPUs (Intel Xeon), summing to 2.5 min.", "r²SCAN+rVV10 single point with density of states (16 atoms, 75 k-points, 600-point k-mesh for the density of states, spin-polarised): 86 s on 16 vCPUs (Intel Xeon).", "r²SCAN+rVV10+SOC single point with density of states (16 atoms, 75 k-points, 600-point k-mesh for the density of states): 11 min on 16 vCPUs (Intel Xeon).", "r²SCAN+rVV10+SOC single point with band energies (16 atoms, 75 k-points, bands at 18 k-points): 34 s on 16 vCPUs (Intel Xeon).", "Together these used 12 vCPU-hours."]}}